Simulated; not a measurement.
{"formula": "Y0.25In0.75TaO4", "space_group": "P2/c", "property": "random alloy", "of": {"alloy": "Y1-xInxTaO4", "x": 0.75}, "method": {"name": "r²SCAN on a special quasirandom cell of 120 atoms, at 0 K and without the entropy of mixing; the gap is HSE06's without spin–orbit coupling, self-consistent on one k-point, plus what a dense mesh adds in the end members, and with degenerate band edges averaged", "program": "The DFT code, and icet 4.0 for the arrangement"}, "notes": ["A point with no name holds a band edge of an end member, and in the alloy may lie on a valley's slope.", "The gap with spin–orbit coupling is HSE06's, less the 0.02 eV that the coupling takes from the end members' gaps in r²SCAN, in proportion.", "In our tests two codes' mixing energies differed by up to 1.3 meV per atom, which here would be 0.04 eV in the interaction parameter.", "The distances are means over each shared site's 6 nearest atoms.", "Coordinates of k are in the reciprocal axes of the conventional cell."], "values": {"band_gap_eV": 5.36, "band_gap_with_spin_orbit_eV": 5.34, "gap_type": "indirect", "valence_top_at": "near k = (0.33, 0, −0.26)", "conduction_bottom_at": "near k = (0.13, 0, 0.45)", "least_direct_gap_eV": 5.62, "gaps_to_the_conduction_edge_at_other_points_eV": {"zone-boundary point k = (0, 0.5, 0)": 5.61, "Γ": 5.64, "near k = (0.28, 0.37, −0.37)": 5.74, "near k = (0.28, 0.48, −0.26)": 5.79}, "bowing_at_this_x_eV": null, "end_members_gaps_in_this_structure_eV": {"YTaO4": 5.7}, "mixing_energy_meV_per_atom": 11.0, "interaction_parameter_eV_per_shared_site": 0.35, "formation_energy_eV_per_atom": -2.854, "density_g_per_cm3": 7.97, "volume_Å3_per_atom": 12.27, "volume_above_vegards_law_percent": 1.0, "mean_nearest_neighbour_distances_Å": {"Y–O": 2.26, "In–O": 2.18}}, "structure": {"cell": {"a": 4.912, "b": 5.784, "c": 5.188, "beta": 92.09}, "sites": [[{"Y": 0.25, "In": 0.75}, "2e", 0, 0.1854, 0.25], ["Ta", "2f", 0.5, 0.6755, 0.25], ["O", "4g", 0.2415, 0.118, 0.6015], ["O", "4g", 0.2865, 0.4003, 1.0567]], "relaxed_in": "r²SCAN", "starting_structure": "one between the relaxed YTaO4 and InTaO4, both begun in the structure of YTaO4, which is a measured one from the Crystallography Open Database"}, "ground_state": {"method": "r²SCAN", "program": "dft", "energy_above_hull_meV_per_atom": 11}, "notes_on_the_results": {"notes": ["The bowing has no value, since the end members' structures differ too much. Taken as they stand, the gaps would give 1.46 eV.", "That figure is of the gap from near k = (0.33, 0, −0.26) to near k = (0.13, 0, 0.45), which is 6.56 eV in YTaO4 and 5.32 in InTaO4.", "In the form that it relaxes to, InTaO4 has a gap of 5.32 eV.", "InTaO4 keeps this space group, but differs much from YTaO4 in its atoms' places or its cell's shape, and the mixing energy and Vegard's law are taken from that form.", "The structure is the supercell's average, in YTaO4's symmetry, and the atoms lie up to 0.18 Å from its sites. A learned potential took the relaxation's first steps, and DFT finished it.", "The formation energy is relative to tetragonal In, hcp Y (ferromagnetic in r²SCAN, unlike the real metal; the moments lower that metal by about 40 meV per Y atom), bcc Ta and O₂ molecules."], "on_the_method": {"known_error": "In our tests on 35 oxides of early transition metals to which it gave over 4 eV, HSE06's gap was always wider than the measured one, mostly an edge of absorption, by 1.0 eV on average."}}, "run_times": {"this_property": ["r²SCAN single point, 8 runs (12 atoms): from 6 s (48 k-points) to 18 s (256 k-points) on 4 vCPUs, summing to 1.7 min.", "r²SCAN relaxation, 4 runs (12 atoms): from 8 s (48 k-points, 2 steps) to 18 s (72 k-points, 6 steps) on 4 vCPUs, summing to 57 s.", "r²SCAN relaxation (120 atoms, 2×2×2 k-mesh, 4 steps): 88 s on 16 vCPUs (AMD EPYC).", "r²SCAN single point with band energies, 3 runs: from 7 s (12 atoms, 72 k-points, bands at 149 k-points) to 74 s (120 atoms, 1 k-point, bands at 13 k-points) on 16 vCPUs (AMD EPYC), summing to 89 s.", "r²SCAN single point with band energies, 7 runs (12 atoms): from 7 s (72 k-points, bands at 15 k-points) to 10 s (72 k-points, bands at 39 k-points) on 4 vCPUs (AMD EPYC), summing to 56 s.", "r²SCAN+SOC single point with band energies (12 atoms, 48 k-points, bands at 16 k-points): 7 s on 16 vCPUs (AMD EPYC).", "r²SCAN+SOC single point with band energies, 2 runs (12 atoms, 10 k-points, bands at 9 k-points): 14 to 15 s each on 4 vCPUs (AMD EPYC).", "The learned potential PET-MAD, first guess at the structure, which DFT may not use (12 atoms): 13 s on 4 vCPUs (Intel Xeon).", "The learned potential PET-MAD, relaxations of the shaken end members, with the choice of their supercell (120 atoms): 30 s on 4 vCPUs (Intel Xeon).", "HSE06 single point with band energies, 4 runs (12 atoms, bands at 9 k-points): from 12 s (40 k-points) to 24 s (10 k-points) on 16 vCPUs (AMD EPYC), summing to 72 s.", "icet and the learned potential PET-MAD, search for a special quasirandom structure, and its relaxation to start DFT from (120 atoms): 56 s on 4 vCPUs (Intel Xeon).", "HSE06 single point with unfolded bands (120 atoms, 1 k-point, bands at 9 k-points): 64 min on 16 vCPUs (AMD EPYC).", "Together these used 19 vCPU-hours.", "Of these, the runs added for a random alloy's supercell (methods run: r²SCAN, a learned potential, HSE06, r²SCAN+SOC) used 19 vCPU-hours.", "A calculation may also rest on runs that weren't added for it.", "Its runs, timed or not, include those on its pure end members."]}}